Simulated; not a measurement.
{"formula": "AgZnAsO4", "space_group": "I-4", "property": "infrared spectrum", "method": {"name": "r²SCAN, from the harmonic vibrations at Γ and the Born charges", "program": "dft", "known_error": "In our tests of r²SCAN on 200 measured infrared and Raman lines of 41 crystals, half of the frequencies were within 1.6% and nine in ten within 7%, soft ones worst, but no intensity was compared with a measurement."}, "notes": ["By symmetry, the optical modes are 3A, seen in Raman spectra alone; and 5B + 5E, seen in both Raman and infrared spectra.", "Only a few kinds of bond are examined in naming a mode's motion, so it may also stretch others.", "The lines are at their harmonic, transverse frequencies. Stability away from Γ wasn't calculated. Intensities are areas, averaged over directions and for a mole of the formula as it's written. A relative one has the largest as 100, and is null where symmetry forbids the line. Brackets give the direction of the field that is absorbed. Only the main shares of the kinetic energy are given.", "The remaining notes are on the crystal's structure and ground state.", "r²SCAN puts Cu's and Ag's filled d levels too high, so such a compound's gap is typically 0.8 to 1.5 eV too narrow, and can close."], "values": {"infrared_active_lines": 10, "strongest_line_cm-1": 800, "its_intensity_km_per_mol": 1363, "total_intensity_km_per_mol": 3291, "highest_polar_longitudinal_frequency_cm-1": 865, "lines": [{"frequency_cm-1": 54, "symmetry": "B (∥ c)", "relative_intensity": 0, "raman_active": true, "kinetic_energy": "Ag 65%, As 16%"}, {"frequency_cm-1": 71, "symmetry": "E (⊥ c)", "relative_intensity": 0, "raman_active": true, "kinetic_energy": "Ag 48%, Zn 24%, O 23%"}, {"frequency_cm-1": 181, "symmetry": "B (∥ c)", "relative_intensity": 11, "raman_active": true, "kinetic_energy": "Zn 60%, O 31%"}, {"frequency_cm-1": 194, "symmetry": "E (⊥ c)", "relative_intensity": 15, "raman_active": true, "kinetic_energy": "O 61%, Ag 17%"}, {"frequency_cm-1": 235, "symmetry": "E (⊥ c)", "relative_intensity": 6, "raman_active": true, "kinetic_energy": "O 40%, Zn 36%, As 24%"}, {"frequency_cm-1": 274, "symmetry": "A", "relative_intensity": null, "raman_active": true, "kinetic_energy": "O 100%"}, {"frequency_cm-1": 360, "symmetry": "B (∥ c)", "relative_intensity": 12, "raman_active": true, "kinetic_energy": "O 65%, As 32%", "motion": "bends AsO₄ groups"}, {"frequency_cm-1": 402, "symmetry": "A", "relative_intensity": null, "raman_active": true, "kinetic_energy": "O 100%"}, {"frequency_cm-1": 451, "symmetry": "B (∥ c)", "relative_intensity": 4, "raman_active": true, "kinetic_energy": "O 91%", "motion": "bends AsO₄ groups"}, {"frequency_cm-1": 464, "symmetry": "E (⊥ c)", "relative_intensity": 48, "raman_active": true, "kinetic_energy": "O 72%, As 18%", "motion": "bends AsO₄ groups"}, {"frequency_cm-1": 784, "symmetry": "B (∥ c)", "relative_intensity": 43, "raman_active": true, "kinetic_energy": "O 82%, As 18%", "motion": "stretches As–O antisymmetrically"}, {"frequency_cm-1": 800, "symmetry": "E (⊥ c)", "relative_intensity": 100, "raman_active": true, "kinetic_energy": "O 83%, As 17%", "motion": "stretches As–O antisymmetrically"}, {"frequency_cm-1": 831, "symmetry": "A", "relative_intensity": null, "raman_active": true, "kinetic_energy": "O 100%", "motion": "stretches As–O symmetrically"}]}, "structure": {"cell": {"a": 5.048, "c": 8.002}, "sites": [["Ag", "2a", 0, 0, 0], ["Zn", "2c", 0, 0.5, 0.25], ["As", "2b", 0, 0, 0.5], ["O", "8g", 0.1661, 0.2216, 0.3805]], "relaxed_in": "r²SCAN", "starting_structure": "a calculated one from the Alexandria database"}, "ground_state": {"method": "r²SCAN", "program": "dft", "energy_above_hull_meV_per_atom": 19, "magnetic_order": "none"}, "notes_on_the_results": {"notes": ["The Born charges, as means over directions and each element's atoms, are 1.33 for Ag, 2.22 for Zn, 3.45 for As and −1.75 for O. A line's dipole needn't follow from the mean Born charges, since their principal values run from 1.00 to 1.50 for Ag and from −2.63 to −1.09 for O."]}, "run_times": {"this_property": ["r²SCAN DFPT Γ-point phonons, permittivity and Born charges with their ground state (7 atoms, 144 k-points, further k-points of its own for the field's response): 30 s on 16 vCPUs (AMD EPYC)."]}}